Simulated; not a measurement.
{"formula": "CsSc(SeO3)2", "space_group": "Pnma", "property": "relaxed structure and ground state", "method": {"name": "PBE", "program": "VASP 6.6.1", "in_general": "The crystal is relaxed with density functional theory in VASP, a plane-wave PAW code, using PBE, a GGA functional, with spin. DFT starts from a learned potential's guess (PET-MAD or PET-OMat) where that lies near the starting structure, and from the starting structure too where the guess goes far. A few collinear magnetic orders are tried wherever a moment survives, and the relaxation keeps the starting symmetry unless such an order lowers it. All this is at 0 K, for perfectly ordered crystals, without zero-point energy, spin–orbit coupling, a Hubbard U or long-range dispersion forces. VASP gives the energies, forces and stresses, and our own optimiser moves the atoms and the cell, with the stress corrected for the finite cutoff."}, "structure": {"cell": {"a": 18.102, "b": 5.683, "c": 7.2}, "sites": [["Cs", "4c", 0.1, 0.25, 0.1236], ["Sc", "4c", 0.3697, 0.25, 0.1299], ["Se", "4c", 0.0332, 0.25, 0.6046], ["Se", "4c", 0.2474, 0.25, 0.5551], ["O", "4c", 0.3099, 0.25, 0.375], ["O", "4c", 0.4379, 0.25, 0.88], ["O", "8d", 0.0562, 0.0125, 0.7439], ["O", "8d", 0.1919, 0.0153, 0.4967]], "relaxed_in": "PBE", "starting_structure": "a measured one from the Crystallography Open Database", "before_relaxation": {"space_group": "Pnma", "cell": {"a": 17.48, "b": 5.604, "c": 6.992}, "sites": [["Cs", "4c", 0.1062, 0.25, 0.1306], ["Sc", "4c", 0.3698, 0.25, 0.1471], ["Se", "4c", 0.0311, 0.25, 0.6101], ["Se", "4c", 0.2518, 0.25, 0.5848], ["O", "4c", 0.3151, 0.25, 0.407], ["O", "4c", 0.4344, 0.25, 0.8851], ["O", "8d", 0.0524, 0.0128, 0.7529], ["O", "8d", 0.1965, 0.0184, 0.5241]]}}, "values": {"volume_Å3_per_atom": 18.52, "density_g_per_cm3": 3.87, "formation_energy_eV_per_atom": -1.745, "band_gap_eV": 4.2, "least_direct_gap_eV": 4.2, "magnetic_order": "none"}, "measured": ["Measured at 298 K: a = 17.480 Å, b = 5.604 Å and c = 6.992 Å (Song and Ok, Inorganic Chemistry, 2015; COD 4342921). The relaxed volume is 8.1% larger. In the measured cell, the relaxed fractional coordinates put every atom within 0.25 Å of its measured place."], "notes_on_the_results": {"notes": ["Relaxed CsSc(SeO₃)₂: space group Pnma, 40 atoms in the primitive cell, 18.52 Å³ per atom, 3.87 g/cm³", "Neighbours: Cs has 10 O at 3.15 to 3.73 Å and 1 Se at 3.67 Å [3 more Se at 3.93 to 3.99 Å]. Sc has 6 O at 2.07 to 2.18 Å [ScO₆ octahedron, angles 86 to 96°]. Se1 has 3 O at 1.73 Å and 1 Cs at 3.67 Å. Se2 has 3 O at 1.72 Å [SeO₃ trigonal pyramid]. O1 and O2 have 1 Se at 1.72 to 1.73 Å, 1 Sc at 2.07 to 2.18 Å (Se–O–Sc 121 to 170°) and 2 Cs at 3.46 to 3.73 Å. O3 has 1 Se at 1.73 Å, 1 Sc at 2.17 Å (Se–O–Sc 118°) and 2 Cs at 3.15 and 3.34 Å. O4 has 1 Se at 1.72 Å, 1 Sc at 2.11 Å (Se–O–Sc 139°) and 1 Cs at 3.43 Å.", "Formation energy: −1.745 eV per atom, from bcc Cs (space group Im-3m), hcp Sc (space group P6_3/mmc), trigonal Se (space group P3_121) and O₂ molecules.", "Magnetism: no moments survive from a start with parallel spins.", "Band gap (PBE): 4.20 eV, direct, at Γ. The conduction bands are as low at a point near k = (0, 0, 0.21), to within 0.01 eV. Here k is in the reciprocal axes of the conventional cell."]}, "run_times": {"this_calculation": ["The learned potential PET-MAD, first guess at the structure, which DFT may not use (40 atoms): 14 s on 4 vCPUs (AMD EPYC).", "VASP, PBE single point, 2 runs (40 atoms): 3.6 min (8 k-points, spin-polarised, light settings) and 6.5 min (32 k-points) on 32 vCPUs (AMD EPYC).", "The learned potential PET-OMat, finite-difference Hessian to precondition DFT's relaxation (40 atoms): 10 s on 4 vCPUs (Intel Xeon).", "VASP, PBE relaxation (40 atoms, 8 k-points, 5 steps): 19 min on 32 vCPUs (AMD EPYC).", "VASP, PBE single point with band energies (40 atoms, 12 k-points, bands at 91 k-points): 29 min on 32 vCPUs (AMD EPYC).", "Together these used 31 vCPU-hours."]}}